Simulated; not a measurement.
{"property": "binding energies and charge levels of a defect pair", "host": "bulk 2H-WSe₂", "formula": "WSe2", "space_group": "P6_3/mmc", "defect": "a vacancy of Se next to an interstitial H", "symbol": "v_Se–H_i", "method": "The defects' values and the gaps are calculated by DFT, and not measured. The main ones are the hybrid HSE06's, with r²SCAN's beside them where those were obtained. The program is the DFT code, a plane-wave PAW code, at 420 eV, with one mean-value k-point in each supercell. In every functional the cell is held at the measured lattice, and the host's sites and the distances between them are r²SCAN's. At each charge r²SCAN relaxed many starts in the small cell (sites, bonds made or broken, spins and random moves), and the best of those in the main cell. HSE06 then relaxed the best few at the charges that might be stable, with further starts where a carrier might settle on one atom. Charged cells have Kumagai and Oba's correction (Phys. Rev. B 89, 195205), by our own code, with the static permittivity. Band edges are the perfect crystal's in the same functional, a hybrid's from a coarse mesh plus r²SCAN's change to a fine one, and they aren't shifted to the measured gap. As a check of the size, r²SCAN's lowest structures were relaxed again in the large cell. There is no spin–orbit coupling, dispersion term or vibrational energy. Each run's spin is collinear and fixed. Open shells with no net spin were tried only on dangling bonds in a covalent crystal, or where some moments had turned over by themselves. Holes on separate anions were mostly tried only with parallel spins, so their net spin is undecided.", "known_error": "Against 60 measured levels of pairs, most of them in Si and none a deep one in an oxide, this method's HSE06 missed by 0.09 eV on average and by at most 0.42, so close levels or spins may be in the wrong order, and 14 of the 60 came out metastable or at or beyond a band's edge. Against 18 measured binding energies HSE06 missed by 0.21 eV on average and by at most 0.74, nearly always binding too strongly. Other functionals' values weren't checked against measurements. Levels in wide-gap oxides and nitrides are probably less sure, since they move with the share of exact exchange. The large cell moved about 95% of r²SCAN's levels and bindings by 0.09 eV or less, though it tends to move a layered host's further. Searching 61 defects again, with three times the random moves, found a lower state in HSE06 for 5 of them, by 0.2 to 0.5 eV, and at 7 of 183 stable charges.", "definitions": "The two parts are nearest neighbours of their kinds of site, and an interstitial lies beside its partner or on an atom beside it. A binding energy is the separate parts' energy less the pair's, so it's positive where they attract. At a fixed charge the parts share it in the cheapest way that their counted states allow, which may leave a hole (h⁺) or an electron (e⁻) to the crystal. At a given Fermi level each has its own stable charge, and electrons come and go at that level. A neutral defect is the lowest of its neutral state and its charged ones with their carriers given to the crystal, at the band's edge or self-trapped. Each charge has the lowest sites, shape and spin that were found for it, so a level may join states on unlike sites. Levels are thermodynamic. Stable charges, structures and unlabelled values are HSE06's. A level at or just beyond an edge is of a localised state, and may lie inside the real gap, above all where HSE06's is too narrow. Another functional's values are for the same charges, from its own valence band, and may lie outside its own gap. They're left out where no such state was obtained in it, or its lowest isn't counted. A state isn't counted if a carrier has over 30% of its weight spread on the far half of the atoms, so shallow, hydrogen-like levels are missing, and such a donor or acceptor shows as charged across the gap. Nor is one in which the host breaks down at an extreme charge, by joining its anions with more holes than the parts bring or by further atoms leaving their sites, though most that have a milder charge's shape do count, as do most pairs with v_O at +2. Such states weren't searched in full. A state's energy is its cell's less the perfect cell's, with its electrons exchanged at the valence band's top and no reservoir for its atoms. Its nearest atoms are in Å from its middle. An atom's moment is the spin in its share of the cell, which can be a neighbour's dangling bond's. A small v is a vacancy.", "notes_with_values_in_HSE06_unless_they_name_another_method": ["Some of these results are doubtful; see the notes after them."], "band_gap_eV": {"HSE06": 1.45, "r2SCAN": 1.1}, "binding_energies": {"at_fixed_charge": [{"reaction": "v_Se(0) + H_i(+1) → v_Se–H_i(+1)", "binding_eV": {"HSE06": 1.02, "r2SCAN": 0.99, "r2SCAN_in_the_large_cell": 0.98}}, {"reaction": "v_Se(-1) + H_i(+1) → v_Se–H_i(0)", "binding_eV": {"HSE06": 1.77, "r2SCAN": 1.68, "r2SCAN_in_the_large_cell": 1.63}}, {"reaction": "v_Se(-1) + H_i(0) → v_Se–H_i(-1)", "binding_eV": {"HSE06": 1.91, "r2SCAN": 1.85, "r2SCAN_in_the_large_cell": 1.84}}], "by_fermi_level_in_HSE06": [{"fermi_level": "the valence band's top", "reaction": "v_Se(0) + H_i(+1) → v_Se–H_i(+1)", "binding_eV": {"HSE06": 1.02}}, {"fermi_level": "mid-gap", "reaction": "v_Se(0) + H_i(+1) + e⁻ → v_Se–H_i(0)", "binding_eV": {"HSE06": 1.34}}, {"fermi_level": "the conduction band's bottom", "reaction": "v_Se(-1) + H_i(0) → v_Se–H_i(-1)", "binding_eV": {"HSE06": 1.91}}], "between_neutral_defects_in_HSE06": {"binding_eV": {"HSE06": 1.79}, "with_their_carriers_in_the_crystal": []}}, "stable_charges_in_HSE06": [1, 0, -1], "charge_transition_levels": [{"transition": "(+1/0)", "above_valence_band_eV": {"HSE06": 0.41, "r2SCAN": 0.28, "r2SCAN_in_the_large_cell": 0.31}, "below_conduction_band_in_HSE06_eV": 1.04}, {"transition": "(0/-1)", "above_valence_band_eV": {"HSE06": 1.03, "r2SCAN": 0.81, "r2SCAN_in_the_large_cell": 0.81}, "below_conduction_band_in_HSE06_eV": 0.42}], "parts_alone": {"v_Se": {"stable_charges_in_HSE06": [0, -1], "charge_transition_levels": [{"transition": "(0/-1)", "above_valence_band_eV": {"HSE06": 1.15, "r2SCAN": 0.97, "r2SCAN_in_the_large_cell": 0.95}, "below_conduction_band_in_HSE06_eV": 0.3}]}, "H_i": {"stable_charges_in_HSE06": [1, 0], "charge_transition_levels": [{"transition": "(+1/0)", "above_valence_band_eV": {"HSE06": 1.18, "r2SCAN": 0.99, "r2SCAN_in_the_large_cell": 1.02}, "below_conduction_band_in_HSE06_eV": 0.27}]}}, "states": [{"method": "HSE06", "charge": 1, "stable_for_fermi_levels_eV": [0.0, 0.41], "net_spin_μB": 0, "structure": "One H lies between the sites, with 3 W at 2.05 Å. A 3-fold site of Se is empty, 0.77 Å from the H.", "energy_eV": {"HSE06": 5456.812}, "of_which_Kumagai_Oba_correction_eV": 0.007, "nearest_atoms": ["H 0.00 0.00 -0.39", "W 0.00 1.81 -1.33", "W -1.57 -0.91 -1.33", "W 1.57 -0.91 -1.33", "Se 0.00 0.00 -3.06", "Se -3.20 0.00 0.36", "Se -1.60 -2.78 0.36", "Se 1.60 2.77 0.37", "Se -1.60 2.78 0.36", "Se 3.21 0.00 0.37", "Se 1.61 -2.78 0.36"]}, {"method": "HSE06", "charge": 0, "stable_for_fermi_levels_eV": [0.41, 1.03], "net_spin_μB": 1, "structure": "One H lies between the sites, with 2 W at 1.90 Å. A 3-fold site of Se is empty, 0.82 Å from the H. Its largest moments, in μB, are 0.71 on W.", "energy_eV": {"HSE06": 5457.219}, "of_which_Kumagai_Oba_correction_eV": 0, "nearest_atoms": ["H -0.20 0.12 -0.34", "W -1.39 -0.96 -1.36", "W 0.14 1.69 -1.36", "W 1.87 -1.07 -1.44", "Se 0.23 -0.13 -3.08", "Se -3.03 -0.09 0.33", "Se -1.43 2.67 0.33", "Se -1.39 -2.86 0.31", "Se 1.79 2.64 0.31", "Se 1.83 -2.89 0.30", "Se 3.42 -0.14 0.30", "W -3.07 1.77 -1.34"], "next_state_found": {"method": "HSE06", "higher_by_eV": {"HSE06": 0.04}, "net_spin_μB": 1, "structure": "One H lies between the sites, with 3 W at 2.01 to 2.07 Å. A 3-fold site of Se is empty, 0.81 Å from the H. Its largest moments, in μB, are 0.43 on W, 0.37 on W and 0.11 on H."}}, {"method": "HSE06", "charge": -1, "stable_for_fermi_levels_eV": [1.03, 1.45], "net_spin_μB": 2, "structure": "One H lies between the sites, with 3 W at 2.04 to 2.05 Å. A 3-fold site of Se is empty, 0.85 Å from the H. Its largest moments, in μB, are 0.56 on W, 0.55 on W, 0.55 on W and 0.23 on H.", "energy_eV": {"HSE06": 5458.247}, "of_which_Kumagai_Oba_correction_eV": 0.246, "nearest_atoms": ["H 0.00 0.00 -0.42", "W 1.59 -0.92 -1.31", "W -1.59 -0.92 -1.31", "W 0.00 1.84 -1.31", "Se 0.00 0.00 -3.02", "Se -3.20 0.00 0.40", "Se -1.60 -2.77 0.40", "Se -1.60 2.78 0.40", "Se 1.60 2.78 0.40", "Se 3.20 0.00 0.40", "Se 1.61 -2.77 0.40"], "next_state_found": {"method": "HSE06", "higher_by_eV": {"HSE06": 0.03}, "net_spin_μB": 0, "structure": "One H lies between the sites, with 1 W at 1.81 Å. A 3-fold site of Se is empty, 0.87 Å from the H."}}], "search": {"charges_tried": [-3, -2, -1, 0, 1, 2, 3], "r2SCAN_relaxations_in_the_small_cell": 344, "r2SCAN_relaxations_in_the_main_cell": 27, "HSE06_relaxations": 10}, "host_crystal": {"lattice": "measured (Schutte et al., Journal of Solid State Chemistry, 1987, doi:10.1016/0022-4596(87)90057-0), with the atoms relaxed in r²SCAN", "primitive_cell_Å": ["3.2820 0.0000 0.0000", "-1.6410 2.8423 0.0000", "0.0000 0.0000 12.9600"], "atoms_Å": ["W 0.0000 1.8949 3.2400", "W 1.6410 0.9474 9.7200", "Se 0.0000 1.8949 8.0526", "Se 1.6410 0.9474 4.9074", "Se 1.6410 0.9474 1.5726", "Se 0.0000 1.8949 11.3874"], "static_permittivity_in_r2SCAN_xx_yy_zz": [14.7, 14.7, 6.8], "supercells": {"small": {"atoms": 72, "nearest_image_Å": 11.4}, "main": {"atoms": 120, "nearest_image_Å": 13.1, "matrix": [[0, -4, 0], [1, 0, 1], [-5, -3, 0]], "k_point": [0.23, 0.27, 0.25]}, "large": {"atoms": 240, "nearest_image_Å": 18.3}}}, "notes_on_the_results": {"notes_with_values_in_HSE06_unless_they_name_another_method": ["v_Se–H_i(-1) has another spin within 0.1 eV, so its spin is undecided."]}, "run_times": ["search of many r²SCAN relaxations, four at a time, in the small cell, 12 runs (71 to 73 atoms): 1,399 to 3,549 s each on 16 vCPUs (AMD EPYC).", "r²SCAN relaxation, in the main cell, 28 runs: 88 to 774 s each on 8 vCPUs (AMD EPYC, Intel Xeon).", "HSE06 band edges, in the primitive cell (6 atoms): 15 s on 32 vCPUs (AMD EPYC).", "r²SCAN band edges, in the primitive cell, 2 runs (6 atoms): 6 to 10 s each on 32 vCPUs (AMD EPYC).", "HSE06 relaxation, in the main cell, 11 runs: 8 to 41 s each on one H100.", "r²SCAN relaxation, in the large cell, 4 runs: 6 to 12 s each on one H100."]}